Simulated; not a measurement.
{"formula": "CrUO4", "space_group": "Pbcn", "property": "orbital make-up of the electronic states", "method": {"name": "r²SCAN+U (U = 1 eV on Cr and 1 eV on uranium), with Löwdin's projections of the states", "program": "dft", "known_error": "We haven't tested it with a U on an f shell, and without a U another choice of orbitals often changes a share by 10 to 60% of itself, and typically moves a centre by 0.1 eV, or by 0.3 for an early metal's d and 0.7 for a metal's p."}, "notes": ["The DFT code projects the states on free atoms' orbitals, made orthogonal by Löwdin's method, and our own script averages over energy, so counts and shares are approximate.", "A shell's centre is the mean energy of the middle 80% of its filled states, over all its element's atoms, and its marks are the means around their 10% and 90% points. Its count includes its share of the bonds, so a formally empty shell has one too.", "What a shell has below the lowest energy that is counted, as in the 2s bands of N, O and F, is left out, so its count can be short.", "Energies are from the valence-band top, and states are counted down to −12 eV. A shell may have gaps between its marks, so its centre is a mean and needn't be a level. Weight in a distant band can pull a mark far out, and the centre too.", "The U lowers the filled states of the shell that it acts on and raises the empty ones, so these figures depend on its size.", "In reality the 5f states of U are much changed by spin–orbit coupling and by correlation, which are left out, so their figures are only a rough guide.", "The shares of the highest filled and the lowest empty state are means over any states that are degenerate with them. Those within 0.3 eV can differ, since a flatter band nearby can outweigh that state.", "The rest of the states lies in shells that aren't named, such as most elements' outer s, or in no orbital, as between the atoms. Most metals' empty p shells aren't projected on, so their neighbours' counts and shares take in part of that weight.", "The d shell of U is wide enough to take in part of the neighbours' states, so its weight in the filled states can be too high.", "The remaining notes are on the crystal's structure and ground state.", "The ground state's moments on uranium are the spins alone, without the orbital moments that spin–orbit coupling brings. The real moments on uranium, and their order, may be quite different, or they may vanish.", "In our tests on oxides, the gap in r²SCAN with a U missed measured ones by 0.5 eV on average, and was about as often too wide as too narrow.", "With spin–orbit coupling a gap in r²SCAN+U is usually too narrow, so it needn't be nearer the real one than the gap without.", "r²SCAN+U can choose the wrong magnetic order, or give one to a crystal that really has none."], "caution": "The crystal's structure or ground state is in some doubt; see the notes after the results.", "structure": {"cell": {"a": 4.874, "b": 11.837, "c": 5.095}, "sites": [["Cr", "4c", 0, 0.0633, 0.25], ["U", "4c", 0, 0.3328, 0.25], ["O", "8d", 0.2207, 0.1886, 0.0955], ["O", "8d", 0.2747, 0.4483, 0.0705]], "relaxed_in": "r²SCAN+U (U = 1 eV on Cr and 1 eV on uranium)", "starting_structure": "a measured one from the Crystallography Open Database"}, "values": {"filled_shells": {"Cr 3d": {"electrons_per_atom": 4.1, "centre_eV": -2.34, "lower_mark_eV": -5.1, "upper_mark_eV": -0.3}, "U 6d": {"electrons_per_atom": 1.5, "centre_eV": -4.42, "lower_mark_eV": -5.6, "upper_mark_eV": -2.1}, "U 5f": {"electrons_per_atom": 2.5, "centre_eV": -1.74, "lower_mark_eV": -4.1, "upper_mark_eV": -0.2}, "O 2p": {"electrons_per_atom": 4.7, "centre_eV": -3.4, "lower_mark_eV": -5.2, "upper_mark_eV": -1.6}}, "shares_within_0.3_eV_of_the_valence_band_top_percent": {"Cr 3d": 36, "U 5f": 32, "O 2p": 28, "U 6d": 2, "the rest": 3}, "shares_within_0.3_eV_of_the_conduction_band_bottom_percent": {"U 5f": 85, "O 2p": 5, "Cr 3d": 5, "U 6d": 1, "the rest": 4}, "shares_of_the_highest_filled_state_percent": {"Cr 3d": 45, "O 2p": 39, "U 5f": 10, "U 6d": 2, "the rest": 4}, "shares_of_the_lowest_empty_state_percent": {"U 5f": 87, "O 2p": 4, "U 6d": 3, "Cr 3d": 1, "the rest": 4}, "other_spins_edge_below_the_valence_band_top_eV": 1.03, "other_spins_edge_above_the_conduction_band_bottom_eV": 0.46, "top_and_bottom_have_opposite_spins": false}, "ground_state": {"method": "r²SCAN+U", "program": "dft", "energy_above_hull_meV_per_atom": 0, "magnetic_order": "ferromagnetic"}, "notes_on_the_results": {"notes": ["The remaining notes are on the crystal's structure and ground state.", "The electrons with a U may settle in several states, and this is the lowest that a search found in this cell."]}, "run_times": {"this_property": ["r²SCAN+U single point with density of states (24 atoms, 75 k-points, 660-point k-mesh for the density of states, spin-polarised): 90 s on 16 vCPUs (AMD EPYC)."]}}